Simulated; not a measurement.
{"formula": "Ba2CaPd3O6", "space_group": "Fmmm", "property": "point defect", "of": {"defect": "O vacancy", "site": ["O", "32p", 0.1875, 0.1171, 0.3986]}, "method": {"name": "r²SCAN supercell at one k-point, searched from several starting structures in PBEsol, corrected for its size, and set against HSE06's band edges", "program": "VASP 6.6.1, with our DFT code for the band edges and the permittivity, and pydefect 0.10.1 for the correction", "known_error": "Seven anion vacancies' levels were 0.6 eV from measured ones on average; formation energies were 0.5 eV off for Schottky and Frenkel pairs, nearly all in halides, and a like calculation of neutral oxygen vacancies was 0.8 eV off."}, "notes": ["Charges from +2 to −2 were calculated, in a supercell of 96 atoms whose images lie 11.5 Å apart. There, at one mean-value k-point, away from Γ, VASP relaxed eleven defect structures with PBEsol, and then, with r²SCAN, the best at each charge that the defect held. A relaxation stops, often at its first step in the second functional, once it is predicted to gain under 4 meV more in the first or 8 meV in the second, and that gain is counted. One that runs out of steps may have up to 50 meV left. The size correction (after Kumagai and Oba) uses a static permittivity of 12 to 67 by axis. Of two sites it is on the one that is lowest at a charge of +2, by 0.15 eV in PBEsol. Its other charges were started only there, and on another site its levels may differ.", "O₂ is taken as no richer than at 1000 K and 1 bar, and all else is at 0 K.", "The remaining notes are on the crystal's structure and ground state.", "In our tests on compounds of Rh, Ir, Pd, Pt or Au with oxygen or a halogen, the gap in r²SCAN was typically 30 to 50% narrower than HSE06's, which may itself be too wide."], "caution": "Some of these results are doubtful; see the notes after them.", "values": {"host_band_gap_eV": 3.06, "stable_charges": [0, -1, -2], "further_charges_may_be_stable": true, "transition_levels": [{"charges": "0/-1", "above_valence_band_eV": 2.1, "below_conduction_band_eV": 0.96}, {"charges": "-1/-2", "above_valence_band_eV": 2.7, "below_conduction_band_eV": 0.36}], "formation_energy_with_fermi_level_at_valence_band_top_eV": {"+2": 1.84, "+1": 1.66, "0": 1.65, "-1": 3.75, "-2": 6.44}, "formation_energy_with_fermi_level_in_mid_gap_eV": 1.65, "growth_for_these_energies": {"favours_the_defect": "most", "chemical_potentials_from_elements_at_0_K_eV": {"O": -1.51}, "in_equilibrium_with": ["elemental Pd", "solid Ba₃CaPdO₆ (structure by analogy)", "solid CaO from the Materials Project"]}, "opposite_growth": {"chemical_potentials_from_elements_at_0_K_eV": {"O": -1.18}, "in_equilibrium_with": ["solid CaPd₃O₄ from the Materials Project", "solid Ba₃CaPdO₆ (structure by analogy)", "solid Ba₄Pd₃O₉ (structure by analogy)"], "adds_to_formation_energy_eV": 0.33}, "unpaired_electrons": {"0": 0, "-1": 1, "-2": 0}, "capture_of_a_carrier": {"charge_before": -1, "captures": "hole", "zero_phonon_line_eV": 2.1, "relaxation_energy_eV": 0.65, "mean_phonon_energy_meV": 46, "huang_rhys_factor": null, "classical_barrier_to_nonradiative_capture_eV": 0.8, "emission_peak_if_radiative_eV": 1.44, "emission_width_at_300_K_eV": 0.48}}, "structure": {"cell": {"a": 8.768, "b": 11.472, "c": 15.015}, "sites": [["Ba", "8f", 0.25, 0.25, 0.25], ["Ba", "8h", 0, 0.2319, 0], ["Ca", "8i", 0, 0, 0.3291], ["Pd", "8g", 0.3257, 0, 0], ["Pd", "16n", 0.1584, 0, 0.1516], ["O", "16m", 0, 0.1175, 0.1947], ["O", "32p", 0.1875, 0.1171, 0.3986]], "relaxed_in": "r²SCAN", "starting_structure": "a measured one from the Crystallography Open Database"}, "ground_state": {"method": "r²SCAN", "program": "our DFT code", "energy_above_hull_meV_per_atom": 0, "magnetic_order": "none"}, "notes_on_the_results": {"notes": ["Aligned by the mean electrostatic potential, HSE06's valence-band top lies 0.81 eV below r²SCAN's, and its conduction-band bottom 0.57 eV above r²SCAN's, whose gap is 1.68 eV with the supercell's settings. Unless it is said below, a deep level stays put while those edges move, so its depth changes by that edge's shift.", "No positive state was found to be stable in the gap (though the crossing (+1/0) lies only 0.01 eV inside the valence band).", "At a charge of 0, its 2 nearest Pd (at first 2.04 Å away) move about 0.1 Å inwards, and its nearest Ca (at first 2.37 Å away) moves about 0.05 Å outwards. At a charge of −1, with one unpaired electron and 72% of the atoms' spin on two Pd, its 2 nearest Pd (at first 2.04 Å away) move about 0.15 Å inwards, and its nearest Ca (at first 2.37 Å away) moves about 0.05 Å outwards. At a charge of −2, its 2 nearest Pd (at first 2.04 Å away) move about 0.2 Å inwards, and its nearest Ca (at first 2.37 Å away) moves about 0.05 Å outwards.", "At a charge of −1 the defect can capture a hole from the valence-band top, which frees 2.10 eV. The atoms then move, by 5.4 amu^½ Å in mass-weighted distance, and give 0.65 eV to phonons, so the emission peaks at 1.44 eV. Of that relaxation, 0.24 eV is the correction for the cell's size, mostly for the ions' polarisation beyond it. The motion and its forces are only those within the cell. By the forces that set off that motion, the phonons' mean energy is 46 meV, and so the Huang–Rhys factor is 14. That makes the band 0.41 eV wide at half its height in the cold, and 0.48 eV at 300 K. The two states' parabolas cross 0.80 eV up, which is the classical barrier to capture without light. Any error in HSE06's gap passes into these energies. Stiff modes rule the phonons' mean energy, and far softer ones the atoms' motion, so that Huang–Rhys factor can't be trusted. The hole is taken from its band's edge, though by this method it first traps itself in this crystal, by perhaps 0.30 eV, which would lower the zero-phonon line by as much. In our tests in GaN, this method's emission peaks were 0.15 to 0.9 eV too low.", "Not every starting structure settled in the search for a distortion that traps an electron at a charge of +2, so a lower state at a charge of +1 may have been missed.", "The charge +1 would be stable if its energy weren't taken to move with the valence-band top from r²SCAN to HSE06. In our runs HSE06 gave about two thirds of such defects a positive charge, so any level near that band may be wrong, and +1 may be stable.", "At a charge of +2 and +1, where it isn't stable, the last carriers may be the band's own, which only so small a cell holds near the defect. The level (−1/−2) lies inside r²SCAN's own conduction band, and would leave the gap if it moved with that edge to HSE06's. By this method, the last electron at a charge of −1 and −2 is bound hardly more deeply, if at all, than one that traps itself in the perfect crystal, which gains 0.82 eV with its self-interaction avoided. So it may belong or pass to the host, and those charges may not be stable. In such a compound of Pd, HSE06's gap may be too wide as well as too narrow, and the levels' depths err with it. The edges' error also passes into the formation energies of charged states, and of those with a shallow or localised carrier."]}, "run_times": {"this_property": ["Our DFT code, r²SCAN single point (24 atoms, 32 k-points): 20 s on 4 vCPUs (Intel Xeon).", "Our DFT code, HSE06 single point with band energies (24 atoms, 32 k-points, bands at 5 k-points): 2.7 min on 16 vCPUs (AMD EPYC).", "Our DFT code, r²SCAN single point with band energies (24 atoms, 63 k-points, bands at 4 k-points): 27 s on 4 vCPUs (Intel Xeon).", "Our DFT code, r²SCAN DFPT Γ-point phonons, permittivity and Born charges with their ground state (24 atoms, 45 k-points, further k-points of its own for the field's response): 1.9 min on 16 vCPUs (AMD EPYC).", "Our DFT code, r²SCAN DFPT Γ-point phonons with their ground state (24 atoms, 189 k-points): 3.7 min on 16 vCPUs (AMD EPYC).", "pydefect, finite-size charge corrections, 14 runs: 2 to 5 s each on 4 vCPUs, summing to 44 s.", "Its runs, timed or not, include those on the perfect crystal, and any on an element, but not those behind its hull of competing phases."]}}